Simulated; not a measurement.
{"formula": "KCu2(SO4)2(OH)2", "space_group": "C2/m", "property": "effective masses", "method": {"name": "r²SCAN without spin–orbit coupling or phonons, as the bare bands' conductivity masses, averaged over each edge's carriers at 300 K", "program": "The DFT code and BoltzTraP2 26.3.1", "known_error": "We have no test on magnets or on bands as narrow as its electrons' and holes', whose masses depend strongly on the functional, and whose real carriers often hop as small polarons."}, "notes": ["A carrier's mass is the harmonic mean over directions.", "The distance to the next band is the least at one k-point, among the states within 0.1 eV of the edge.", "The masses are averaged over magnetic domains.", "A density-of-states mass is that of one band with both spins which would hold as many carriers.", "The moments are held in their order, which a real crystal may have lost at 300 K. Another order, even of nearly the same energy, can halve or double a heavy mass.", "Values are capped at 50 mₑ. A heavier mass is only rough, and the interpolation's noise can make it far too light.", "Coordinates of k are in the reciprocal axes of the conventional cell.", "The remaining notes are on the crystal's structure and ground state.", "r²SCAN can choose the wrong magnetic order, or give one to a crystal that really has none."], "caution": "Some of these results are doubtful; see the notes after them.", "structure": {"cell": {"a": 9.192, "b": 6.201, "c": 7.852, "beta": 119.89}, "sites": [["K", "2a", 0, 0, 0], ["Cu", "4f", 0.25, 0.25, 0.5], ["H", "4i", 0.206, 0, 0.6952], ["S", "4i", 0.425, 0, 0.2126], ["O", "4i", 0.1687, 0, 0.5553], ["O", "4i", 0.3182, 0, 0.0007], ["O", "4i", 0.327, 0, 0.3138], ["O", "8j", 0.0342, 0.3013, 0.2697]], "relaxed_in": "r²SCAN", "starting_structure": "a calculated one from the Materials Project"}, "values": {"electron_mass_mₑ": 4.7, "electron_masses_by_direction_mₑ": {"along b": 1.6, "at 10° from [101]": "over 50", "along [10−1]": "over 50"}, "electron_density_of_states_mass_mₑ": 7.7, "effective_density_of_conduction_states_at_300_K_per_cm3": 5.4e+20, "conduction_bottom_at": "zone-boundary point k = (0.5, 0.5, 0)", "distance_to_the_next_conduction_band_of_its_spin_eV": "over 5", "distance_to_the_conduction_bottom_of_the_other_spin_eV": 0.1, "hole_mass_mₑ": 4.6, "hole_masses_by_direction_mₑ": {"at 7° from a": 3.1, "along b": 3.6, "at 7° from the normal to the ab plane": 19}, "hole_density_of_states_mass_mₑ": 3.0, "effective_density_of_valence_states_at_300_K_per_cm3": 1.3e+20, "valence_top_at": "zone-boundary point k = (1, 0, −0.5)", "distance_to_the_next_valence_band_of_its_spin_eV": 0.41, "distance_to_the_valence_top_of_the_other_spin_eV": 0.12}, "ground_state": {"method": "r²SCAN", "program": "dft", "energy_above_hull_meV_per_atom": 32, "magnetic_order": "ferromagnetic", "kind_of_order_is_decided_in_this_method": false}, "notes_on_the_results": {"notes": ["Electrons, whose edge lies at the zone-boundary point k = (0.5, 0.5, 0): 1.62 mₑ along b, 68 at 10° from [101] and 150 along [10−1], with a harmonic mean of 4.71. Their density-of-states mass, that of one band with both spins which would hold as many carriers as all their valleys do, is 7.74 mₑ. At the edge's own wavevector, the next band of its spin lies 6.27 eV higher. Among the states within 0.1 eV of the edge, that vertical distance falls to about 5.34 eV. The other spin's edge lies about 0.10 eV higher.", "The gap of these bands, 0.61 eV, is well under HSE06's, 2.12, but HSE06 can overstate the gaps of such compounds, so either may be the nearer.", "The remaining notes are on the crystal's structure and ground state.", "The magnetic order is undecided, since an order that lay near or below parallel spins in rougher runs has no final run on this structure.", "A distortion to a lower symmetry strains the crystal by up to 2.0% and shifts atoms by up to 0.08 Å, which is averaged out in the structure that is given.", "Without a U, the gap in r²SCAN of a compound with moments on an open d shell can be several times too narrow."]}, "run_times": {"this_property": ["r²SCAN single point with band energies, 2 runs (17 atoms, 210 k-points, spin-polarised): 99 s (bands at 7 k-points) and 3.9 min (bands at 141 k-points) on 4 vCPUs (Intel Xeon).", "r²SCAN single point with band energies, 3 runs (17 atoms, 210 k-points, spin-polarised): from 65 s (bands at 301 k-points) to 73 s (bands at 320 k-points) on 16 vCPUs (Intel Xeon), summing to 3.4 min.", "BoltzTraP2, band interpolation and Boltzmann transport (17 atoms, 5 bands, 409 irreducible k-points): 11 s on 4 vCPUs (AMD EPYC).", "Together these used 78 vCPU-minutes."]}}